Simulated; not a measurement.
{"formula": "Pt", "space_group": "R-3m", "property": "plasma frequency and Fermi velocity", "method": {"name": "r²SCAN", "program": "The DFT code and BoltzTraP2 26.3.1", "known_error": "In our tests on 28 metals, its plasma frequencies missed the measured ones by 13% in the median and were mostly too high, most of all in the magnets Fe and FeSn, at 1.7 and 2.6 times the measured."}, "notes": ["BoltzTraP2 interpolated the bands from 515 irreducible k-points. The sums over the Fermi surface are at 300 K, without spin–orbit coupling. The plasma frequency is Drude's, unscreened. All electrons are taken to have one mean free path λ, which isn't calculated. Correlations that make electrons heavier are left out."], "caution": "The crystal's structure or ground state is in some doubt; see the notes after the results.", "values": {"plasma_frequency_eV": 7.55, "rms_fermi_velocity_1e5_m_per_s": 4.51, "resistivity_times_mean_free_path_1e-16_ohm_m2": 4.38, "lowest_plasma_frequency_eV": 6.28, "highest_plasma_frequency_eV": 8.11, "resistivity_times_mean_free_path_along_best_axis_1e-16_ohm_m2": 3.77, "resistivity_times_mean_free_path_along_worst_axis_1e-16_ohm_m2": 6.46}, "measured": ["Measured on Pt (Fm-3m): plasma energy 5.15 eV (Drude fit by eye to infrared optical constants).", "Measured on Pt (fcc, Fm-3m): plasma energy 5.15 eV (optical).", "Measured on Pt (Fm-3m): plasma energy 6.6 eV (300 K, infrared Drude fit)."], "structure": {"cell": {"a": 2.75, "c": 21.107}, "sites": [["Pt", "3a", 0, 0, 0], ["Pt", "6c", 0, 0, 0.2227]], "relaxed_in": "r²SCAN", "starting_structure": "a calculated one from the Open Quantum Materials Database"}, "ground_state": {"method": "r²SCAN", "program": "dft", "energy_above_hull_meV_per_atom": 44, "magnetic_order": "none"}, "notes_on_the_results": {"notes": ["The plasma frequency is 8.11 eV in the ab plane and 6.28 along c, with a root mean square of 7.55. On their own k-mesh, these sums have 1.65 states per eV and atom at the Fermi level.", "The resistivity times λ is 3.77 × 10⁻¹⁶ Ω m² in the ab plane and 6.46 along c, with a harmonic mean of 4.38.", "The remaining notes are on the crystal's structure and ground state.", "Another structure of this formula, a measured one (COD 4334349) in space group Fm-3m, lies 42 meV per atom below the crystal."]}, "run_times": {"this_property": ["r²SCAN single point with band energies, 3 runs (3 atoms, 1,152 k-points): from 8 s (bands at 198 k-points) to 9 s (bands at 320 k-points) on 4 vCPUs (AMD EPYC), summing to 26 s.", "BoltzTraP2, band interpolation and Boltzmann transport, 2 runs (3 atoms, 8 bands): 20 s (198 irreducible k-points) and 20 s (515 irreducible k-points) on 4 vCPUs (AMD EPYC).", "Together these used 4.4 vCPU-minutes."]}}